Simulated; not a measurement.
{"formula": "AuSbPo", "space_group": "C2/c", "property": "relaxed structure and formation energy", "method": {"name": "r²SCAN+rVV10", "program": "our DFT code", "known_error": "On compounds with a large volume per atom in our tests, it missed measured formation enthalpies by 0.06 eV per atom and volumes by 1.7% on average."}, "notes": ["A learned potential took the relaxation's first steps, and DFT finished it. No distortion of lower symmetry was looked for, except any that an order of spins or orbitals brings, so the crystal may be unstable against one.", "The values with spin–orbit coupling rest on a further run, with no atom moved. All the others leave it out. In our tests on six compounds, our DFT code and VASP differed by 0.01 eV per atom on average in the coupling's effect on the formation energy.", "The hull is built from a list of measured and predicted phases of these elements, in the same method. Most of those were relaxed by a learned potential and then loosely by DFT, which in a few left the potential's cell as it was.", "In our tests the cohesive energies of 22 transition metals missed by 0.4 eV per atom on average, and a compound carries its elements' errors in proportion.", "Without spin–orbit coupling, which lowers free atoms of Tl, Pb, Bi and Po, the cohesive energy is too high.", "The density takes Po's mass number as 209.", "Our list of phases has no other structure of this formula, so none was compared.", "Nearly all the compounds of Po from which the hull is built are copies of like elements' compounds, so a missing competing phase is likelier than usual.", "Polonium has no stable isotope, so this crystal is radioactive."], "caution": "Some of these results are doubtful; see the notes after them.", "values": {"formation_energy_eV_per_atom": -0.055, "energy_above_hull_meV_per_atom": 0, "cohesive_energy_eV_per_atom": 3.07, "band_gap_eV": 0.0, "states_at_fermi_level_per_eV_per_atom": 0.05, "unenhanced_sommerfeld_coefficient_mJ_per_K2_per_mol_of_atoms": 0.11, "density_g_per_cm3": 10.33, "volume_Å3_per_atom": 28.27, "magnetic_order": "none", "formation_energy_with_spin_orbit_eV_per_atom": -0.017, "band_gap_with_spin_orbit_eV": 0.0, "states_at_fermi_level_with_spin_orbit_per_eV_per_atom": 0.16, "dimensions_of_bonding": 3, "is_polar": false, "nearest_neighbours_Å": {"Au–Sb": 2.7, "Au–Po": 2.83}, "neighbours": {"Au": "3 Sb (1 at 2.70, 1 at 2.72 and 1 at 3.08 Å) and 3 Po (1 at 2.83, 1 at 2.89 and 1 at 3.31 Å)", "Sb": "3 Au (1 at 2.70, 1 at 2.72 and 1 at 3.08 Å), 2 Po at 2.95 and 3.66 Å and 1 Sb at 3.36 Å", "Po": "3 Au (1 at 2.83, 1 at 2.89 and 1 at 3.31 Å), 2 Sb at 2.95 and 3.66 Å and 1 Po at 3.62 Å"}, "lowest_mixture_of_other_formulas": [{"formula": "AuPo2", "space_group": "P-3m1", "share_of_atoms": 0.5, "formation_energy_eV_per_atom": -0.021, "structure_is_by_analogy": true}, {"formula": "AuSb2", "space_group": "Pa-3", "share_of_atoms": 0.5, "formation_energy_eV_per_atom": -0.055, "structure_is_from": "the Materials Project"}], "energy_above_that_mixture_meV_per_atom": -17}, "structure": {"cell": {"a": 12.273, "b": 4.54, "c": 12.692, "beta": 106.39}, "sites": [["Au", "8f", 0.1237, 0.2287, 0.124], ["Sb", "8f", 0.0283, 0.2213, 0.9047], ["Po", "8f", 0.2006, 0.166, 0.3549]], "relaxed_in": "r²SCAN+rVV10", "before_relaxation": {"source": "a guess, made by putting other elements into another crystal's structure, with its cell estimated from like compounds, by learned potentials and a fit to DFT's volumes", "space_group": "C2/c", "cell": {"a": 12.52, "b": 4.634, "c": 12.768, "beta": 106.48}, "sites": [["Au", "8f", 0.1227, 0.2144, 0.1237], ["Sb", "8f", 0.031, 0.2153, 0.9042], ["Po", "8f", 0.2061, 0.1496, 0.3556]]}}, "notes_on_the_results": {"notes": ["The states at the Fermi level are averaged over about 0.1 eV. Its bands overlap so little that this average may be what gives it most of them, so they and the Sommerfeld coefficient are only rough.", "The formation energy is relative to fcc Au, rhombohedral Sb and simple cubic Po.", "The relaxed crystal is itself among the listed phases, one built by analogy with a form of AuSbTe.", "No moments survive from a start with parallel spins.", "It has no gap, as the valence and conduction bands overlap, by at least 0.14 eV.", "With spin–orbit coupling it has no gap, as the valence and conduction bands overlap by at least 0.29 eV. Without it there is none, as they overlap by at least 0.14 eV. The two overlaps come from different k-points, so a change in them needn't all be the coupling's.", "Its bands, in r²SCAN+rVV10, touch or overlap only slightly, and that functional can close a real gap."]}, "run_times": {"relaxation_and_ground_state": ["The learned potential PET-MAD, first guess at the structure, which DFT may not use (12 atoms): 13 s on 4 vCPUs (AMD EPYC).", "Our DFT code, r²SCAN+rVV10 single point, 3 runs (12 atoms): from 28 s (36 k-points, light settings) to 1.8 min (30 k-points, spin-polarised) on 4 vCPUs (Intel Xeon), summing to 3.5 min.", "Our DFT code, r²SCAN+rVV10 single point, 2 runs (12 atoms): 26 s (135 k-points) and 40 s (192 k-points) on 16 vCPUs (Intel Xeon).", "Our DFT code, r²SCAN+rVV10 relaxation (12 atoms, 135 k-points, 12 steps): 5.4 min on 16 vCPUs (Intel Xeon).", "Our DFT code, r²SCAN+rVV10 single point with band energies, 3 runs (12 atoms, 100 k-points): from 34 s (bands at 70 k-points) to 50 s (bands at 132 k-points) on 16 vCPUs (Intel Xeon), summing to 2.0 min.", "Our DFT code, r²SCAN+rVV10 single point with density of states (12 atoms, 100 k-points, 800-point k-mesh for the density of states): 55 s on 16 vCPUs (Intel Xeon).", "Our DFT code, r²SCAN+rVV10+SOC single point with density of states (12 atoms, 100 k-points, 800-point k-mesh for the density of states): 31 min on 16 vCPUs (Intel Xeon).", "Our DFT code, r²SCAN+rVV10+SOC single point with band energies (12 atoms, 100 k-points, bands at 12 k-points): 81 s on 16 vCPUs (AMD EPYC).", "Together these used 11 vCPU-hours."]}}